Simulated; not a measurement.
{"formula": "TbCoGe", "space_group": "Pnma", "property": "magnetic ground state among collinear orders", "method": {"name": "r²SCAN", "program": "our DFT code", "known_error": "On metals of V to Ni other than oxides and halides in our tests, it told rightly whether a magnet has a net moment or is an antiferromagnet in 82 of 96, made strong magnets' net moments 14% too large on average, and gave moments to 13 of 22 that have no magnetic order. Its competing phases and elements may have used one too. Put on one zero, their energies agreed within 0.13 meV per atom in nine of ten, but about one magnetic run in fifty ended in another state."}, "notes": ["The moments are spins alone, and a site's is that within a sphere whose radius is about 0.4 of its atom's shortest bond.", "A real form can lie above another if it is made at high pressure or temperature. DFT can also misrank two forms, as r²SCAN puts rutile above anatase, and hcp Co above bcc.", "Tb is calculated as trivalent, with its 4f electrons held in the core, so their moment and levels are left out. Its PAW file is pslibrary's, regenerated with an added f projector that was set by agreement with VASP.", "r²SCAN puts the magnetic metals Cr, Fe and Co too low in energy beside many of their compounds, so one that has been made can seem unstable, most of all where that element is among its competing phases.", "r²SCAN can give a metal moments that are too large, or that the real one lacks, and can choose the wrong order."], "caution": "Some of these results are doubtful; see the notes after them.", "values": {"magnetic_order_without_4f_moments": "antiferromagnetic", "kind_of_order_is_decided_in_this_method": true, "net_moment_without_4f_moments_μB_per_formula_unit": 0.0, "site_moments_without_4f_moments_μB": {"Co": [1.37, -1.37]}, "list_of_orders": [{"order": "the ground state's order (spins opposed in none of the Co–Co pairs at 3.23 Å, all at 4.38 Å and all at 5.76 Å)", "energy_meV_per_magnetic_atom": -61}, {"order": "spins opposed in half of the Co–Co pairs at 3.23 Å, 2/3 at 4.38 Å and none at 5.76 Å", "energy_meV_per_magnetic_atom": -59}, {"order": "spins opposed in half of the Co–Co pairs at 3.23 Å, 1/3 at 4.38 Å and none at 5.76 Å", "energy_meV_per_magnetic_atom": -58}, {"order": "spins opposed in half of the Co–Co pairs at 3.23 Å, 2/3 at 4.38 Å and all at 5.76 Å", "energy_meV_per_magnetic_atom": -58}, {"order": "parallel spins", "energy_meV_per_magnetic_atom": 0}, {"order": "spins opposed in all of the Co–Co pairs at 3.23 Å, 2/3 at 4.38 Å and none at 5.76 Å", "energy_meV_per_magnetic_atom": 7.0}]}, "structure": {"cell": {"a": 7.027, "b": 4.304, "c": 7.065}, "sites": [["Tb", "4c", 0.0206, 0.25, 0.2005], ["Co", "4c", 0.3433, 0.25, 0.9305], ["Ge", "4c", 0.2006, 0.25, 0.6026]], "relaxed_in": "r²SCAN", "starting_structure": "a calculated one from the Materials Project"}, "ground_state": {"method": "r²SCAN", "program": "our DFT code", "energy_above_hull_meV_per_atom": 25}, "notes_on_the_results": {"notes": ["By their coarse meshes of k-points, the list's energies can be several meV off.", "The crystal lies 25 meV per atom above another structure of this formula, one built by analogy with a form of CeCoGe, in space group P4/nmm.", "Spins are parallel out to 4.30 Å, and opposed in all of the Co–Co pairs at 4.34 Å and in none at 5.37 Å. The spins form (100) layers 1.3 to 2.2 Å apart, two up and two down.", "This is the lowest state found from 14 collinear starts. The list's distances and energies, per Co, are from rougher runs with fewer k-points, on the structure relaxed from parallel spins. With the two compared states relaxed and with the full k-points, this state lies 68 meV per Co below parallel spins. The list leaves out further states, from −57 up.", "By our own fit to the orders' energies, the couplings compete. So a non-collinear order, which this search leaves out, may be lower."]}}